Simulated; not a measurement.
{"formula": "Na2Ce2US6", "space_group": "C2/m", "property": "Bader charges", "method": {"name": "r²SCAN+rVV10, with Bader's analysis of the density", "program": "our DFT code", "known_error": "In our tests on over 100 crystals, our DFT code's and VASP's mean charges of an element differed by 0.01 e in the median, and by about 0.3 e at most, in perchlorates, where our DFT code's match a calculation with all the electrons."}, "notes": ["A Bader charge is not an oxidation state: in a salt it's usually smaller, and in an alloy it also counts how the atoms share the space.", "Our own script averages the atoms' charges, and gives any maximum of the density on a bond between two like atoms of a non-metal or metalloid to those atoms.", "The values leave out spin–orbit coupling.", "The remaining notes are on the crystal's structure and ground state.", "r²SCAN leaves the 4f electron of trivalent Ce at the Fermi level, which can make an insulator a metal. A partly filled 4f shell has several states in r²SCAN, and a calculation can end in one that is up to 0.1 eV per atom above the lowest.", "A partly filled 5f shell has several states in r²SCAN, and a calculation can end in one that is up to 0.1 eV per atom above the lowest, with another gap and another ranking of the magnetic orders.", "The ground state's moments on uranium are the spins alone, without the orbital moments that spin–orbit coupling brings. The real moments on uranium, and their order, may be quite different, or they may vanish.", "r²SCAN puts the filled 5f levels of uranium too high and the empty ones too low, so the real gap may be much wider than r²SCAN's.", "r²SCAN+rVV10 can choose the wrong magnetic order, or give one to a crystal that really has none."], "caution": "The crystal's structure or ground state is in some doubt; see the notes after the results.", "structure": {"cell": {"a": 7.195, "b": 12.361, "c": 6.879, "beta": 110.19}, "sites": [["Na", "4g", 0, 0.1695, 0], ["Ce", "4h", 0, 0.335, 0.5], ["U", "2c", 0, 0, 0.5], ["S", "4i", 0.2368, 0, 0.2706], ["S", "8j", 0.2337, 0.1637, 0.7287]], "relaxed_in": "r²SCAN+rVV10", "starting_structure": "a calculated one from the Alexandria database"}, "values": {"mean_charges_e": {"Na": 0.87, "Ce": 1.88, "U": 2.13, "S": -1.27}, "mean_basin_volumes_Å3": {"Na": 9.6, "Ce": 20.4, "U": 19.8, "S": 34.2}}, "ground_state": {"method": "r²SCAN+rVV10", "program": "our DFT code", "energy_above_hull_meV_per_atom": null, "magnetic_order": "ferromagnetic", "kind_of_order_is_decided_in_this_method": false}, "notes_on_the_results": {"notes": ["The remaining notes are on the crystal's structure and ground state.", "The magnetic order is undecided, since the lowest states are too close to rank with confidence.", "An order of the f orbitals strains the crystal by up to 0.2%, which is averaged out in the structure that is given.", "The f electrons can settle in several states here, and a plain start needn't reach the lowest. So after a first relaxation and search of the magnetic orders, our DFT code searched for it, on coarse settings and with no symmetry imposed. The r²SCAN+rVV10 structure and order were then found again, starting from that search's orbitals, which have less symmetry than the structure that is given, as the final ones may. A lower state may still exist, as in a larger cell. The crystal isn't compared with competing phases, since their orbitals weren't searched in that way. The ground state wasn't run with spin–orbit coupling."]}, "run_times": {"this_property": ["Our DFT code, r²SCAN+rVV10 single point with Bader charges (11 atoms, 192 k-points, spin-polarised): 8.6 min on 4 vCPUs (Intel Xeon)."]}}